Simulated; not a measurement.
{"formula": "FeCoSb4", "space_group": "P2/m", "property": "magnetic moments under pressure", "method": {"name": "r²SCAN, from cells of slightly less and more volume with the shape and atoms relaxed, at 0 K", "program": "dft", "known_error": "In our tests of r²SCAN on three strongly magnetic metals, the net moment's fall with pressure was within 12% of the measured one in two of them, but three times too small in YFe₂, and in 29 crystals whose d ln m/d ln V was 1 or more, another meta-GGA found no magnetic order in half, and typically differed by a factor of two in the rest."}, "notes": ["The values leave out spin–orbit coupling.", "The remaining notes are on the crystal's structure and ground state.", "r²SCAN puts the magnetic metals Cr, Fe and Co too low in energy beside many of their compounds, so one that has been made can seem unstable, most of all where that element is among its competing phases.", "r²SCAN can give a metal moments that are too large, or that the real one lacks, and can choose the wrong order."], "structure": {"cell": {"a": 5.694, "b": 3.302, "c": 6.492, "beta": 90.18}, "sites": [["Fe", "1a", 0, 0, 0], ["Co", "1h", 0.5, 0.5, 0.5], ["Sb", "2m", 0.1925, 0, 0.3555], ["Sb", "2n", 0.3043, 0.5, 0.8588]], "relaxed_in": "r²SCAN", "starting_structure": "a calculated one from the Materials Project"}, "values": {"log_moment_slope_with_log_volume": 3.48, "hydrostatic_bulk_modulus_GPa": 87.2}, "ground_state": {"method": "r²SCAN", "program": "dft", "energy_above_hull_meV_per_atom": 94, "magnetic_order": "ferrimagnetic", "kind_of_order_is_decided_in_this_method": false}, "notes_on_the_results": {"notes": ["With 2% less and more volume (steps of 0.02 in ln V), and the shape and atoms relaxed, in the same magnetic order, the pressure changes by +1.87 and −1.62 GPa, which is a bulk modulus of 87.2 GPa. Each 1% of volume changes a by 0.14%, b by 0.56% and c by 0.29%, and the angles too.", "The integral of the spin density's size, which is 0.43 μB per atom, changes by −6.57% when squeezed and by +7.35% when stretched, so d ln m/d ln V is 3.48. The net moment changes by −0.027 and +0.042 μB per formula unit."]}, "run_times": {"this_property": ["r²SCAN relaxation in a fixed cell, 9 runs (6 atoms, 720 k-points, spin-polarised): from 21 s (1 step) to 45 s (4 steps) on 16 vCPUs (AMD EPYC), summing to 4.8 min."]}}